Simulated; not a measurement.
{"formula": "GaAlAsP", "space_group": "R3m", "property": "Seebeck coefficient against doping and temperature", "of": {"carriers": "electrons"}, "method": {"name": "Boltzmann equation at a constant relaxation time, on r²SCAN's bands with spin–orbit coupling", "program": "The DFT code and BoltzTraP2 26.3.1", "known_error": "In our only tests with gaps over 1 eV in r²SCAN, on three oxides and TiCoSb, whose gaps reach 2.2 eV, it fell short of all 14 measured coefficients, typically by a third."}, "notes": ["BoltzTraP2 interpolated the bands from 442 k-points that symmetry leaves distinct, and misses further points near the edges by about 1 meV.", "Each mass is that of one parabolic band with as many electrons and the same conductivity or Seebeck coefficient.", "The values without an axis are for grains of all orientations side by side.", "While one sign of carrier conducts, the coefficient depends on how the relaxation time changes with energy, and not on its length. The second set of values has scattering in proportion to the density of states, which in doped crystals missed measurements by more, nearly always falling short, and sometimes had the wrong sign.", "Doping only moves the Fermi level in the static crystal's bands, which is crude at 10²¹ per cm³. Phonon drag and polarons are left out, and whether the crystal can be so doped or so heated isn't calculated.", "The remaining notes are on the crystal's structure and ground state.", "The gap in r²SCAN is typically 20 to 30% too narrow, by our tests."], "values": {"net_doping_per_cm3": [1e+18, 1e+19, 1e+20, 1e+21], "seebeck_coefficient_microvolt_per_K": {"300 K": [-490, -295, -121, -44], "600 K": [-589, -392, -206, -84], "900 K": [-656, -458, -268, -120]}, "seebeck_coefficient_with_scattering_by_density_of_states_microvolt_per_K": {"300 K": [-384, -209, -80, -21], "600 K": [-512, -317, -142, -41], "900 K": [-576, -379, -193, -63]}, "seebeck_coefficient_by_axis_microvolt_per_K": {"a": {"300 K": [-489, -296, -125, -46], "600 K": [-595, -398, -213, -87], "900 K": [-664, -466, -275, -123]}, "c": {"300 K": [-490, -294, -116, -41], "600 K": [-580, -383, -196, -78], "900 K": [-644, -446, -256, -112]}}, "conductivity_over_relaxation_time_1e18_per_ohm_m_s": {"300 K": [0.097, 0.95, 8.9, 74], "600 K": [0.087, 0.86, 8.3, 73], "900 K": [0.081, 0.81, 7.9, 73]}, "conductivity_over_relaxation_time_by_axis_1e18_per_ohm_m_s": {"a": {"300 K": [0.084, 0.82, 7.7, 72], "600 K": [0.077, 0.77, 7.5, 72], "900 K": [0.075, 0.75, 7.4, 72]}, "c": {"300 K": [0.12, 1.2, 11, 77], "600 K": [0.11, 1.1, 9.9, 76], "900 K": [0.094, 0.93, 9.0, 75]}}, "undoped_seebeck_coefficient_microvolt_per_K": {"900 K": -302}, "undoped_seebeck_coefficient_with_scattering_by_density_of_states_microvolt_per_K": {"900 K": -320}, "undoped_seebeck_coefficient_by_axis_microvolt_per_K": {"a": {"900 K": -198}, "c": {"900 K": -506}}, "undoped_conductivity_over_relaxation_time_1e18_per_ohm_m_s": {"900 K": 0.00048}, "undoped_conductivity_over_relaxation_time_by_axis_1e18_per_ohm_m_s": {"a": {"900 K": 0.00048}, "c": {"900 K": 0.00049}}, "undoped_carriers_of_each_sign_per_cm3": {"900 K": 3800000000000000.0}, "fermi_level_above_the_conduction_band_bottom_eV": {"300 K": [-0.07, -0.01, 0.08, 0.31], "600 K": [-0.21, -0.09, 0.05, 0.3], "900 K": [-0.38, -0.2, 0.0, 0.28]}, "conductivity_mass_in_electron_masses": {"300 K": [0.29, 0.3, 0.32, 0.38], "600 K": [0.33, 0.33, 0.34, 0.38], "900 K": [0.35, 0.35, 0.36, 0.39]}, "seebeck_mass_in_electron_masses": {"300 K": [0.97, 0.98, 0.98, 1.5], "600 K": [1.0, 1.1, 1.1, 1.5], "900 K": [1.2, 1.2, 1.2, 1.5]}, "highest_power_factor_over_relaxation_time_1e10_W_per_m_K2_s": {"300 K": 14, "600 K": 52, "900 K": 100}, "doping_at_that_power_factor_per_cm3": {"300 K": 1e+21, "600 K": 1e+21, "900 K": 1e+21}, "seebeck_coefficient_at_that_power_factor_microvolt_per_K": {"300 K": -44, "600 K": -84, "900 K": -120}, "with_a_coefficient_of_at_least_100_microvolt_per_K": {"highest_power_factor_over_relaxation_time_1e10_W_per_m_K2_s": {"300 K": 13, "600 K": 50}, "doping_at_that_power_factor_per_cm3": {"300 K": 7e+19, "600 K": 7e+20}, "seebeck_coefficient_at_that_power_factor_microvolt_per_K": {"300 K": -144, "600 K": -100}}, "gap_of_these_bands_eV": 1.61}, "structure": {"cell": {"a": 3.937, "c": 19.294}, "sites": [["Ga", "3a", 0, 0, 0], ["Al", "3a", 0, 0, 0.4957], ["As", "3a", 0, 0, 0.8729], ["P", "3a", 0, 0, 0.3728]], "relaxed_in": "r²SCAN", "starting_structure": "a calculated one from the Alexandria database"}, "ground_state": {"method": "r²SCAN", "program": "dft", "energy_above_hull_meV_per_atom": 32, "magnetic_order": "none"}, "notes_on_the_results": {"notes": ["The bands have a gap of 1.61 eV, against a gap of 1.69 eV without spin–orbit coupling.", "Within 0.3 eV of their bottom, the conduction bands have minima at Γ (one valley), at the zone-boundary point k = (0, 0.5, 1) (3 valleys, 0.02 eV higher) and at the zone-boundary point k = (0, 0.5, 1) (3 valleys, 0.19 eV higher). Here k is in the reciprocal axes of the conventional cell. Valleys with a barrier of under 15 meV between them count as one.", "The undoped values hang on the gap, and the coefficient above all on the assumption that electrons and holes have the same relaxation time. At 900 K they hold only for a perfect crystal, since a real one's defects can outnumber so few carriers. At 300 and 600 K the gap is too wide for the sums to give them.", "The highest power factor is sought among the dopings of 10¹⁷ to 10²¹ per cm³ that give the coefficient the carriers' own sign, and leave the Fermi level within 0.5 eV of the gap. At 300, 600 and 900 K it is still rising at one of those limits. At 300 and 600 K its coefficient is under 100 μV/K in size, so the carriers' own conduction of heat would leave a poor thermoelectric."]}, "run_times": {"this_property": ["r²SCAN+SOC single point with band energies, 2 runs (4 atoms, 108 k-points): 10 s (bands at 21 k-points) and 13 s (bands at 58 k-points) on 4 vCPUs.", "r²SCAN+SOC single point with band energies, 2 runs (4 atoms, 108 k-points): 8 s (bands at 196 k-points) and 12 s (bands at 199 k-points) on 16 vCPUs (AMD EPYC).", "BoltzTraP2, band interpolation and Boltzmann transport (4 atoms, 14 bands, 442 irreducible k-points): 32 s on 4 vCPUs (AMD EPYC).", "BoltzTraP2, band interpolation and search for valleys (4 atoms, 14 bands, 442 irreducible k-points): 29 s on 4 vCPUs (AMD EPYC).", "Together these used 11 vCPU-minutes."]}}